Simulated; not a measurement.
{"series": "A free film of a compound in the phase cubic P-43m (the rhombohedral R3m phase before any strain) with (111) faces, 5 layers of cations thick, at -1.5% biaxial strain, bare", "what_changes": "the compound", "about": "These values are gathered from the members' own records, and the series may have further members that aren't given here. A pair of members is compared in the methods that have both. The methods disagree on it if two put it in opposite orders, each by more than any stated margin, and it's otherwise too close to tell if one is within that margin. Signs are counted likewise. A percentage is null where the mean size is within the margin. Agreement between methods doesn't show that they're right.", "quantities": [{"quantity": "the mean surface energy of its two faces, in J/m²", "methods_and_checks": ["Single points, in VASP unless another code is named, on r²SCAN+rVV10 structures that the learned potential PET-MAD searched, at 0 K with static nuclei. One-shot HSE06 is HSE06's energy and levels on r²SCAN+rVV10's orbitals, without self-consistency. r²SCAN+rVV10's bare surface energies, as means over Wulff shapes, against 17 measured on oxides, nearly all by calorimetry on powders: 28% off on average (our mark is 25%), and 7 are too large in size; the changes between them are 79% off (mark 50%), and 37 of 49 go the right way. This missed our marks. The measurements disagree too: monoclinic ZrO2 has 3.45 J/m² by its heat of solution (Radha et al., 2009), and 1.93 by that of adsorbing water (Drazin and Castro, 2015). r²SCAN+rVV10's shifts of the outer atoms, against 18 from diffraction on TiO2, Al2O3, MgO and ZnO: 64% off on average (our mark is 40%), and 12 are too large in size; 16 of 18 have the right sign. This missed our marks. A search with twice the effort, from another seed, found a lower form, by over 0.02 J/m², in 0 of 40 bare films that keep their phase. The largest gain was 0.00 J/m², or 0% of their mean surface energy. The records give the forms so found, but a film with no such start may have missed as much."], "members": [{"member": "HfO2", "note": "It keeps its phase only while its symmetry is held.", "r²SCAN+rVV10": 1.349, "r²SCAN": 1.101, "PBEsol": 1.044, "LDA": 1.285, "one-shot HSE06": 0.987}, {"member": "ZrO2", "note": "It keeps its phase only while its symmetry is held.", "r²SCAN+rVV10": 1.272, "r²SCAN": 1.041, "PBEsol": 1.014, "LDA": 1.246, "one-shot HSE06": 0.96}], "agreement": {"margin": 0.02, "all methods": {"on_each_member's_sign": {"agree": 2, "disagree": 0}, "on_each_pair's_order": {"agree": 1, "disagree": 0}}, "r²SCAN against r²SCAN+rVV10": {"on_each_member's_sign": {"agree": 2, "disagree": 0}, "on_each_pair's_order": {"agree": 1, "disagree": 0}, "mean_difference": -0.24, "mean_absolute_difference_as_percent_of_the_mean_size": 18.3, "mean_absolute_difference_in_changes_between_members_as_percent_of_their_mean_size": 22.1}, "PBEsol against r²SCAN+rVV10": {"on_each_member's_sign": {"agree": 2, "disagree": 0}, "on_each_pair's_order": {"agree": 1, "disagree": 0}, "mean_difference": -0.281, "mean_absolute_difference_as_percent_of_the_mean_size": 21.5, "mean_absolute_difference_in_changes_between_members_as_percent_of_their_mean_size": 61.0}, "LDA against r²SCAN+rVV10": {"on_each_member's_sign": {"agree": 2, "disagree": 0}, "on_each_pair's_order": {"agree": 1, "disagree": 0}, "mean_difference": -0.045, "mean_absolute_difference_as_percent_of_the_mean_size": 3.4, "mean_absolute_difference_in_changes_between_members_as_percent_of_their_mean_size": 49.4}, "one-shot HSE06 against r²SCAN+rVV10": {"on_each_member's_sign": {"agree": 2, "disagree": 0}, "on_each_pair's_order": {"agree": 1, "disagree": 0}, "mean_difference": -0.337, "mean_absolute_difference_as_percent_of_the_mean_size": 25.7, "mean_absolute_difference_in_changes_between_members_as_percent_of_their_mean_size": 64.9}}}, {"quantity": "the film's energy over the compound's usual crystal, in meV per cation", "methods_and_checks": ["Single points, in VASP unless another code is named, on r²SCAN+rVV10 structures that the learned potential PET-MAD searched, at 0 K with static nuclei. One-shot HSE06 is HSE06's energy and levels on r²SCAN+rVV10's orbitals, without self-consistency. r²SCAN+rVV10's bare surface energies, as means over Wulff shapes, against 17 measured on oxides, nearly all by calorimetry on powders: 28% off on average (our mark is 25%), and 7 are too large in size; the changes between them are 79% off (mark 50%), and 37 of 49 go the right way. This missed our marks. The measurements disagree too: monoclinic ZrO2 has 3.45 J/m² by its heat of solution (Radha et al., 2009), and 1.93 by that of adsorbing water (Drazin and Castro, 2015). r²SCAN+rVV10's shifts of the outer atoms, against 18 from diffraction on TiO2, Al2O3, MgO and ZnO: 64% off on average (our mark is 40%), and 12 are too large in size; 16 of 18 have the right sign. This missed our marks. A search with twice the effort, from another seed, found a lower form, by over 0.02 J/m², in 0 of 40 bare films that keep their phase. The largest gain was 0.00 J/m², or 0% of their mean surface energy. The records give the forms so found, but a film with no such start may have missed as much."], "members": [{"member": "HfO2", "note": "It keeps its phase only while its symmetry is held.", "r²SCAN+rVV10": 527.1, "r²SCAN": 487.8, "PBEsol": 448.1, "LDA": 473.6, "one-shot HSE06": 462.2}, {"member": "ZrO2", "note": "It keeps its phase only while its symmetry is held.", "r²SCAN+rVV10": 448.8, "r²SCAN": 412.6, "PBEsol": 384.4, "LDA": 401.4, "one-shot HSE06": 398.0}], "agreement": {"margin": 3.0, "all methods": {"on_each_member's_sign": {"agree": 2, "disagree": 0}, "on_each_pair's_order": {"agree": 1, "disagree": 0}}, "r²SCAN against r²SCAN+rVV10": {"on_each_member's_sign": {"agree": 2, "disagree": 0}, "on_each_pair's_order": {"agree": 1, "disagree": 0}, "mean_difference": -37.8, "mean_absolute_difference_as_percent_of_the_mean_size": 7.7, "mean_absolute_difference_in_changes_between_members_as_percent_of_their_mean_size": 4.0}, "PBEsol against r²SCAN+rVV10": {"on_each_member's_sign": {"agree": 2, "disagree": 0}, "on_each_pair's_order": {"agree": 1, "disagree": 0}, "mean_difference": -71.7, "mean_absolute_difference_as_percent_of_the_mean_size": 14.7, "mean_absolute_difference_in_changes_between_members_as_percent_of_their_mean_size": 18.6}, "LDA against r²SCAN+rVV10": {"on_each_member's_sign": {"agree": 2, "disagree": 0}, "on_each_pair's_order": {"agree": 1, "disagree": 0}, "mean_difference": -50.5, "mean_absolute_difference_as_percent_of_the_mean_size": 10.3, "mean_absolute_difference_in_changes_between_members_as_percent_of_their_mean_size": 7.8}, "one-shot HSE06 against r²SCAN+rVV10": {"on_each_member's_sign": {"agree": 2, "disagree": 0}, "on_each_pair's_order": {"agree": 1, "disagree": 0}, "mean_difference": -57.9, "mean_absolute_difference_as_percent_of_the_mean_size": 11.9, "mean_absolute_difference_in_changes_between_members_as_percent_of_their_mean_size": 18.0}}}, {"quantity": "the film's gap, in eV", "methods_and_checks": ["Single points, in VASP unless another code is named, on r²SCAN+rVV10 structures that the learned potential PET-MAD searched, at 0 K with static nuclei. One-shot HSE06 is HSE06's energy and levels on r²SCAN+rVV10's orbitals, without self-consistency. The crystals' ionisation energies in HSE06, one-shot or self-consistent, against 9 from photoemission on oxides and GaN: 7% off on average (our mark is 10%), and 3 are too large in size; the changes between them are 71% off (mark 50%), and 24 of 27 go the right way. This missed our marks. A search with twice the effort, from another seed, found a lower form, by over 0.02 J/m², in 0 of 40 bare films that keep their phase. The largest gain was 0.00 J/m², or 0% of their mean surface energy. The records give the forms so found, but a film with no such start may have missed as much. One-shot gaps are wider than self-consistent ones by 10% in TiO2, 32% in CeO2, and within 5% of them in our other compounds that had both."], "members": [{"member": "HfO2", "note": "It keeps its phase only while its symmetry is held.", "r²SCAN+rVV10": 4.54, "one-shot HSE06": 5.78}, {"member": "ZrO2", "note": "It keeps its phase only while its symmetry is held.", "r²SCAN+rVV10": 4.22, "one-shot HSE06": 5.47}], "agreement": {"margin": 0.05, "one-shot HSE06 against r²SCAN+rVV10": {"on_each_member's_sign": {"agree": 2, "disagree": 0}, "on_each_pair's_order": {"agree": 1, "disagree": 0}, "mean_difference": 1.25, "mean_absolute_difference_as_percent_of_the_mean_size": 28.4, "mean_absolute_difference_in_changes_between_members_as_percent_of_their_mean_size": 3.1}}}, {"quantity": "the crystal's ionisation energy through the film's faces, as their mean, in eV", "methods_and_checks": ["Single points, in VASP unless another code is named, on r²SCAN+rVV10 structures that the learned potential PET-MAD searched, at 0 K with static nuclei. One-shot HSE06 is HSE06's energy and levels on r²SCAN+rVV10's orbitals, without self-consistency. The crystals' ionisation energies in HSE06, one-shot or self-consistent, against 9 from photoemission on oxides and GaN: 7% off on average (our mark is 10%), and 3 are too large in size; the changes between them are 71% off (mark 50%), and 24 of 27 go the right way. This missed our marks. A search with twice the effort, from another seed, found a lower form, by over 0.02 J/m², in 0 of 40 bare films that keep their phase. The largest gain was 0.00 J/m², or 0% of their mean surface energy. The records give the forms so found, but a film with no such start may have missed as much. One-shot gaps are wider than self-consistent ones by 10% in TiO2, 32% in CeO2, and within 5% of them in our other compounds that had both."], "members": [{"member": "HfO2", "note": "It keeps its phase only while its symmetry is held.", "r²SCAN+rVV10": 7.8, "one-shot HSE06": 8.5}, {"member": "ZrO2", "note": "It keeps its phase only while its symmetry is held.", "r²SCAN+rVV10": 7.72, "one-shot HSE06": 8.45}], "agreement": {"margin": 0.05, "one-shot HSE06 against r²SCAN+rVV10": {"on_each_member's_sign": {"agree": 2, "disagree": 0}, "on_each_pair's_order": {"agree": 0, "disagree": 0, "too_close_to_tell": 1}, "mean_difference": 0.715, "mean_absolute_difference_as_percent_of_the_mean_size": 9.2, "mean_absolute_difference_in_changes_between_members_as_percent_of_their_mean_size": 37.5}}}, {"quantity": "the mean surface stress, in N/m", "methods_and_checks": ["Single points, in VASP unless another code is named, on r²SCAN+rVV10 structures that the learned potential PET-MAD searched, at 0 K with static nuclei. One-shot HSE06 is HSE06's energy and levels on r²SCAN+rVV10's orbitals, without self-consistency. It hasn't been checked against measurements. A search with twice the effort, from another seed, found a lower form, by over 0.02 J/m², in 0 of 40 bare films that keep their phase. The largest gain was 0.00 J/m², or 0% of their mean surface energy. The records give the forms so found, but a film with no such start may have missed as much."], "members": [{"member": "HfO2", "note": "It keeps its phase only while its symmetry is held.", "r²SCAN+rVV10": 5.78}, {"member": "ZrO2", "note": "It keeps its phase only while its symmetry is held.", "r²SCAN+rVV10": 5.38}]}, {"quantity": "the vacuum's level beside the polarisation's negative face, over that beside its positive one, in eV", "methods_and_checks": ["Single points, in VASP unless another code is named, on r²SCAN+rVV10 structures that the learned potential PET-MAD searched, at 0 K with static nuclei. One-shot HSE06 is HSE06's energy and levels on r²SCAN+rVV10's orbitals, without self-consistency. It hasn't been checked against measurements. A search with twice the effort, from another seed, found a lower form, by over 0.02 J/m², in 0 of 40 bare films that keep their phase. The largest gain was 0.00 J/m², or 0% of their mean surface energy. The records give the forms so found, but a film with no such start may have missed as much."], "members": [{"member": "HfO2", "note": "It keeps its phase only while its symmetry is held.", "r²SCAN+rVV10": 0.08, "r²SCAN": 0.08, "PBEsol": 0.07, "LDA": 0.07}, {"member": "ZrO2", "note": "It keeps its phase only while its symmetry is held.", "r²SCAN+rVV10": 0.07, "r²SCAN": 0.07, "PBEsol": 0.07, "LDA": 0.07}], "agreement": {"margin": 0.05, "all methods": {"on_each_member's_sign": {"agree": 2, "disagree": 0}, "on_each_pair's_order": {"agree": 0, "disagree": 0, "too_close_to_tell": 1}}, "r²SCAN against r²SCAN+rVV10": {"on_each_member's_sign": {"agree": 2, "disagree": 0}, "on_each_pair's_order": {"agree": 0, "disagree": 0, "too_close_to_tell": 1}, "mean_difference": 0.0, "mean_absolute_difference_as_percent_of_the_mean_size": 0.0, "mean_absolute_difference_in_changes_between_members_as_percent_of_their_mean_size": null}, "PBEsol against r²SCAN+rVV10": {"on_each_member's_sign": {"agree": 2, "disagree": 0}, "on_each_pair's_order": {"agree": 0, "disagree": 0, "too_close_to_tell": 1}, "mean_difference": -0.005, "mean_absolute_difference_as_percent_of_the_mean_size": 6.7, "mean_absolute_difference_in_changes_between_members_as_percent_of_their_mean_size": null}, "LDA against r²SCAN+rVV10": {"on_each_member's_sign": {"agree": 2, "disagree": 0}, "on_each_pair's_order": {"agree": 0, "disagree": 0, "too_close_to_tell": 1}, "mean_difference": -0.005, "mean_absolute_difference_as_percent_of_the_mean_size": 6.7, "mean_absolute_difference_in_changes_between_members_as_percent_of_their_mean_size": null}}}]}